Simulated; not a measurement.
{"formula": "Mg3Ag3In2", "space_group": "Pmmn", "property": "optical response and colour of a metal", "method": {"name": "r²SCAN", "program": "dft", "known_error": "In our tests on 21 metals, its reflectance near 633 nm missed the measured one by 4 percentage points in the median, but by 19 to 28 in copper, TiN and AuAl₂, and in an earlier test by 38 in VN."}, "notes": ["The spectrum is that of independent particles, without local fields or spin–orbit coupling. The free electrons' damping isn't calculated, but taken as 0.1 eV. The transitions between bands are smeared by 0.1 eV, and their lifetimes, which would smooth peaks and dips, are left out.", "A reflectance is a flat surface's at normal incidence, and the colour is that of its mirror reflection in daylight. They and ε are means over polarisations. The film is free-standing and has that mean ε, and the sunlight is AM1.5G. The sphere is far smaller than the wavelength, and a value for a range is a mean over photon energy.", "r²SCAN puts the filled d bands of Ag too high, so any transitions from them begin too low, in a true metal by some tenths of an eV.", "The lowest plasmon is taken as the first energy at which ε₁ rises through zero with an ε₂ under 2, or under 5 if that zero is sharp. The strongest peak of energy loss can lie far higher. Over 8 eV ε₁ often grazes zero, so the plasmon can be many eV wide, and another zero could have counted. Its energy hasn't been tested against measurement."], "values": {"unscreened_plasma_energy_of_free_electrons_eV": 5.13, "least_unscreened_plasma_energy_over_polarisations_eV": 4.81, "polarisation_of_plasmon_and_onset": "along a", "lowest_plasmon_eV": 10.64, "interband_onset_eV": null, "reflectance_percent": {"450 nm": 79, "550 nm": 77, "633 nm": 74, "650 nm": 73}, "permittivity_at_633_nm": {"ε1": -20, "ε2": 42}, "interband_ε2": {"0.5 eV": 59, "0.75 eV": 44, "1 eV": 46, "1.25 eV": 44, "1.5 eV": 46, "2 eV": 40, "3 eV": 9.2, "5 eV": 1.7}, "plasmonic_quality_−ε1/ε2_at_633_nm": 0.49, "colour_CIELAB": {"L*": 90, "a*": -1, "b*": -2, "C*": 2}, "sunlight_absorbed_by_an_opaque_piece_percent": 27, "daylight_through_a_10_nm_film_percent": 11, "width_of_hyperbolic_range_eV": 0.0, "absorption_of_a_small_sphere_in_water_um2_per_um3": {"400 to 700 nm": 7.5, "700 to 1350 nm": 3.0}, "mean_interband_ε2_from_800_to_2500_nm": 47}, "structure": {"origin_choice": 2, "cell": {"a": 4.88, "b": 12.278, "c": 5.195}, "sites": [["Mg", "2a", 0.25, 0.25, 0.1613], ["Mg", "4e", 0.25, 0.6197, 0.6755], ["Ag", "2b", 0.25, 0.75, 0.147], ["Ag", "4e", 0.25, 0.0016, 0.1655], ["In", "4e", 0.25, 0.1231, 0.6709]], "relaxed_in": "r²SCAN", "starting_structure": "a calculated one from the Alexandria database"}, "ground_state": {"method": "r²SCAN", "program": "dft", "energy_above_hull_meV_per_atom": 37, "magnetic_order": "none"}, "notes_on_the_results": {"notes": ["The free electrons' plasma energy is 5.13 eV (5.6 along a, 4.8 along b and 5.0 along c). The plasmon is given for light polarised along a, where the crystal conducts best. With the transitions between bands, the lowest plasmon lies at 10.64 eV, where that polarisation's ε₁ rises through zero and ε₂, with the free electrons' part, is 0.82.", "For light polarised along a, the ε₂ of the transitions between bands is already over 1 at 0.3 eV, the lowest energy that is looked at, so no onset is given. A clear window, in which it stays under 1 just above the plasmon, is looked for only where the plasmon lies under 5 eV.", "At 633 nm, depending on the polarisation, it reflects 73% along a, 75% along b and 73% along c, a contrast of 3 points by the unrounded values.", "The absorption of a small sphere of it in water has no strong, clear peak between 0.5 and 5 eV, but rises to 285 μm² per μm³ by 5 eV. The sphere's plasmon needs ε₁ near −3.5 and a small ε₂.", "From 1.06 eV to 1.61 eV, ε₁ is negative for one polarisation and positive for another. But to count as hyperbolic it has to be larger in size than ε₂ in both, and no such range is 0.05 eV wide. Within that stretch it comes nearest at 1.19 eV, where ε is −4.8 + 48i along a, 5.3 + 48i along b and −4.5 + 40i along c."]}, "run_times": {"this_property": ["r²SCAN single point with independent-particle optics (16 atoms, 196 k-points, 98-point k-mesh for the optics, 204 bands, k·p interpolation between the k-points): 4.0 min on 4 vCPUs (Intel Xeon)."]}}